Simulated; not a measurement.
{"formula": "ScAgSn", "space_group": "P-62m", "property": "orbital make-up of the electronic states", "method": {"name": "r²SCAN, with Löwdin's projections of the states", "program": "our DFT code", "known_error": "In our tests on 61 crystals, our DFT code and VASP agreed within 0.05 eV on a centre and 1 point on a share nine times in ten, but another choice of orbitals often changes a share by 10 to 60% of itself, and typically moves a centre by 0.1 eV, or by 0.3 for an early metal's d and 0.7 for a metal's p."}, "notes": ["Our DFT code projects the states on free atoms' orbitals, made orthogonal by Löwdin's method, and our own script averages over energy, so counts and shares are approximate.", "A shell's centre is the mean energy of the middle 80% of its filled states, over all its element's atoms, and its marks are the means around their 10% and 90% points. Its count includes its share of the bonds, so a formally empty shell has one too.", "Energies are from the Fermi level, and states are counted down to −12 eV, or −17 for Sc 3d, Sn 5s and Sn 5p. A shell may have gaps between its marks, so its centre is a mean and needn't be a level. Weight in a distant band can pull a mark far out, and the centre too.", "Densities of states are of both spins, and are converged to about 5%, except beside narrow peaks and in dips. Those at the Fermi level are averaged over about 0.1 eV, so beside a steep edge they take in its tail.", "The rest of the states lies in shells that aren't named, such as most elements' outer s, or in no orbital, as between the atoms. Most metals' empty p shells aren't projected on, so their neighbours' counts and shares take in part of that weight.", "The d shell of Sc is wide enough to take in part of the neighbours' states, so its weight in the filled states and at the Fermi level can be too high.", "These states are calculated without spin–orbit coupling, which would split Sn 5p.", "The remaining notes are on the crystal's structure and ground state.", "A real form can lie above another if it is made at high pressure or temperature. DFT can also misrank two forms, as r²SCAN puts rutile above anatase, and hcp Co above bcc."], "caution": "The crystal's structure or ground state is in some doubt; see the notes after the results.", "values": {"filled_shells": {"Sc 3d": {"electrons_per_atom": 1.8, "centre_eV": -1.87, "lower_mark_eV": -5.7, "upper_mark_eV": -0.5}, "Ag 4d": {"electrons_per_atom": 9.8, "centre_eV": -5.46, "lower_mark_eV": -6.2, "upper_mark_eV": -4.4}, "Sn 5s": {"electrons_per_atom": 1.5, "centre_eV": -8.08, "lower_mark_eV": -9.3, "upper_mark_eV": -3.6}, "Sn 5p": {"electrons_per_atom": 3.5, "centre_eV": -2.78, "lower_mark_eV": -5.8, "upper_mark_eV": -0.9}}, "states_at_the_fermi_level_per_eV_per_atom": 0.18, "mean_states_per_eV_per_atom_in_ranges_from_the_fermi_level": {"−1.5 to 0 eV": 0.47, "−0.3 to 0 eV": 0.17, "0 to 0.3 eV": 0.2, "0 to 1.5 eV": 0.81}, "shares_at_the_fermi_level_percent": {"Sc 3d": 74, "Sn 5p": 15, "Ag 4d": 3, "Sn 5s": 1, "the rest": 7}, "states_at_the_fermi_level_per_eV_per_atom_of_its_element": {"Sc 3d": 0.4, "Ag 4d": 0.018, "Sn 5s": 0.003, "Sn 5p": 0.084}}, "structure": {"cell": {"a": 7.152, "c": 4.328}, "sites": [["Sc", "3f", 0.4316, 0, 0], ["Ag", "3g", 0.7524, 0, 0.5], ["Sn", "1a", 0, 0, 0], ["Sn", "2d", "1/3", "2/3", 0.5]], "relaxed_in": "r²SCAN", "starting_structure": "a calculated one from the Materials Project"}, "ground_state": {"method": "r²SCAN", "program": "our DFT code", "energy_above_hull_meV_per_atom": 8, "magnetic_order": "none"}, "notes_on_the_results": {"notes": ["Within 1.5 eV of the Fermi level the density of states, per eV and atom and averaged over about 0.1 eV, is highest (1.36) at +0.95 eV. Within 1.5 eV of the Fermi level it is lowest (0.16) at −0.10 eV.", "The remaining notes are on the crystal's structure and ground state.", "The crystal lies 8 meV per atom above another structure of this formula, one built by analogy with a form of LuAgSn, in space group P6_3mc."]}, "run_times": {"this_property": ["Our DFT code, r²SCAN single point with density of states (9 atoms, 288 k-points, 1,815-point k-mesh for the density of states): 25 s on 16 vCPUs (Intel Xeon)."]}}